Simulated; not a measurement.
{"formula": "AgSiBO4", "space_group": "I-4", "property": "second-order optical susceptibility", "method": {"name": "r²SCAN perturbation theory to third order, for the electrons at low frequency with the ions held", "program": "The DFT code, with our own scripts for the figures over directions", "known_error": "In our tests on 17 crystals with gaps over 1.5 eV in r²SCAN, a main entry was typically 15% from the one measured with infrared light and at worst 3 times it, in NaNO₂, and small entries were far rougher."}, "notes": ["The response has local fields but no excitons, and keeps r²SCAN's own gap, which is about 3.1 eV on its k-mesh, though a mesh can miss the band edges.", "d is half of χ⁽²⁾, in Voigt's notation with x, y and z along a, b and c. Symmetry, and Kleinman's at low frequency, gives the entries that aren't listed, and all change sign in the inverted crystal.", "A powder's d is Kurtz and Perry's root mean square over orientations, which ignores phase matching. The largest d is a size, without its sign.", "Miller's ratio is the powder's d over the cube of the mean linear susceptibility.", "The remaining notes are on the crystal's structure and ground state.", "r²SCAN puts Cu's and Ag's filled d levels too high, so such a compound's gap is typically 0.8 to 1.5 eV too narrow, and can close."], "structure": {"cell": {"a": 4.757, "c": 6.935}, "sites": [["Ag", "2a", 0, 0, 0], ["Si", "2b", 0, 0, 0.5], ["B", "2c", 0, 0.5, 0.25], ["O", "8g", 0.1022, 0.2649, 0.3692]], "relaxed_in": "r²SCAN", "starting_structure": "a calculated one from the Alexandria database"}, "values": {"powder_d_pm_per_V": 0.57, "largest_d_with_pump_and_harmonic_polarised_alike_pm_per_V": 0.77, "light_polarised_for_that_d": "at θ = 55° from z and φ = 33° from x", "d_pm_per_V": {"d14": -0.61, "d31": -0.27}, "refractive_indices_for_light_polarised": {"across c": 1.744, "along c": 1.728}, "miller_ratio_pm_per_V": 0.068}, "ground_state": {"method": "r²SCAN", "program": "dft", "energy_above_hull_meV_per_atom": 40, "magnetic_order": "none"}, "run_times": {"this_property": ["r²SCAN DFPT Raman tensors and χ⁽²⁾ with their ground state (7 atoms, 4×4×4 k-mesh, 5×5×5 k-mesh for the density and further k-points of its own for the field's response): 13 s on 16 vCPUs (AMD EPYC)."]}}